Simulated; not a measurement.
{"formula": "Cs3Pr2DyS6", "space_group": "C2/m", "property": "relaxed structure and formation energy", "method": {"name": "r²SCAN+rVV10", "program": "our DFT code"}, "notes": ["A learned potential took the relaxation's first steps, and DFT finished it. No distortion of lower symmetry was looked for, except any that an order of spins or orbitals brings, so the crystal may be unstable against one.", "The hull is built from a list of measured and predicted phases of these elements, in the same method. Most of those were relaxed by a learned potential and then loosely by DFT, which in a few left the potential's cell as it was.", "A label such as Cs1 counts that element's sites, in the structure's order.", "The formation energy is relative to bcc Cs, double hcp Pr, hcp Dy (taken without spin, though weak 5d moments would lower that metal by about 20 meV per atom in r²SCAN with 4f frozen) and orthorhombic S₈.", "Our list of phases has no other structure of this formula, so none was compared.", "Pr and Dy are calculated as trivalent, with their 4f electrons held in the core, so those moments and levels are left out. Their PAW files are pslibrary's, regenerated with an added f projector that was set by agreement with VASP.", "Holding 4f in the core leaves false steps in formation energy from one lanthanide to the next. The energy above the hull mostly cancels these steps. A frozen 4f shell overstates the lanthanides' contraction. In our r²SCAN tests against measured cells, insulators' volumes were typically 2% too large with Pr or Nd and 1 to 2% too small with Dy to Tm, against 0.5% too large with Y, La or Lu.", "The gap in r²SCAN+rVV10 is usually too narrow, but the 4f levels that are left out, above all Pr's and Tb's, can really lie inside a wide gap, and make the real one narrower still."], "values": {"formation_energy_eV_per_atom": -2.135, "energy_above_hull_meV_per_atom": 7, "band_gap_eV": 2.4, "gap_is_direct": false, "least_direct_gap_eV": 2.65, "density_g_per_cm3": 4.7, "volume_Å3_per_atom": 30.45, "magnetic_order_without_4f_moments": "none", "dimensions_of_bonding": 3, "is_polar": false, "nearest_neighbours_Å": {"Dy–S": 2.78, "Pr–S": 2.88, "Cs–S": 3.46}, "neighbours": {"Cs1": "6 S (4 at 3.46 and 2 at 3.54 Å)", "Cs2": "6 S (2 at 3.46, 2 at 3.47 and 2 at 3.53 Å)", "Pr": "6 S at 2.88 Å [PrS₆ octahedron, angles 83 to 95°]", "Dy": "6 S at 2.78 Å [DyS₆ octahedron, angles 87 to 93°]", "S1": "1 Dy at 2.78 Å, 2 Pr at 2.88 Å and 3 Cs (2 at 3.47 and 1 at 3.54 Å)", "S2": "1 Dy at 2.78 Å, 2 Pr at 2.88 Å and 3 Cs (2 at 3.46 and 1 at 3.53 Å)"}, "lowest_mixture_of_other_formulas": [{"formula": "CsPrS2", "space_group": "P6_3/mmc", "share_of_atoms": 0.667, "formation_energy_eV_per_atom": -2.123, "structure_is_from": "the Materials Project"}, {"formula": "CsDyS2", "space_group": "P6_3/mmc", "share_of_atoms": 0.333, "formation_energy_eV_per_atom": -2.181, "structure_is_from": "the Materials Project"}], "energy_above_that_mixture_meV_per_atom": 7}, "structure": {"cell": {"a": 7.24, "b": 12.54, "c": 8.405, "beta": 106.68}, "sites": [["Cs", "2a", 0, 0, 0], ["Cs", "4g", 0, 0.3314, 0], ["Pr", "4h", 0, 0.1666, 0.5], ["Dy", "2d", 0, 0.5, 0.5], ["S", "4i", 0.2404, 0, 0.688], ["S", "8j", 0.2236, 0.3388, 0.6872]], "relaxed_in": "r²SCAN+rVV10", "before_relaxation": {"source": "a calculated one from the Alexandria database", "space_group": "C2/m", "cell": {"a": 7.32, "b": 12.679, "c": 8.456, "beta": 106.78}, "sites": [["Cs", "2a", 0, 0, 0], ["Cs", "4g", 0, 0.3321, 0], ["Pr", "4h", 0, 0.1666, 0.5], ["Dy", "2d", 0, 0.5, 0.5], ["S", "4i", 0.2387, 0, 0.6858], ["S", "8j", 0.2234, 0.3384, 0.6852]]}}, "notes_on_the_results": {"notes": ["Through its 6 S, Pr shares edges with 3 Pr and 3 Dy. Through its 6 S, Dy shares edges with 6 Pr. That count leaves out Cs.", "No moments survive from a start with parallel spins.", "The band gap is indirect, from Γ to the zone-boundary point k = (0, 1, 0). The least direct gap lies at a point near k = (0.5, 0.39, −0.5). Here k is in the reciprocal axes of the conventional cell."], "on_the_method": {"known_error": "On compounds with a large volume per atom in our tests, it missed measured formation enthalpies by 0.06 eV per atom and volumes by 1.7% on average. Its competing phases and elements may have used any of our builds. Put on one zero, their energies agreed within 0.13 meV per atom in nine of ten, but about one magnetic run in fifty ended in another state."}}, "run_times": {"relaxation_and_ground_state": ["The learned potential PET-OMat, first guess at the structure, which DFT may not use (12 atoms): 7 s on 4 vCPUs (Intel Xeon).", "Our DFT code, r²SCAN+rVV10 single point (12 atoms, 24 k-points, spin-polarised): 10 s on 4 vCPUs (AMD EPYC).", "Our DFT code, r²SCAN+rVV10 single point (12 atoms, 100 k-points): 10 s on 16 vCPUs (Intel Xeon).", "Our DFT code, r²SCAN+rVV10 relaxation (12 atoms, 24 k-points, 4 steps): 9 s on 16 vCPUs (Intel Xeon).", "Our DFT code, r²SCAN+rVV10 single point with band energies, 3 runs (12 atoms, 30 k-points): from 7 s (bands at 36 k-points) to 12 s (bands at 51 k-points) on 16 vCPUs (Intel Xeon), summing to 31 s.", "Together these used 14 vCPU-minutes."]}}